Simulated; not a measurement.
{"formula": "Sr5Ru2N6", "space_group": "C2/c", "property": "electric field gradients and quadrupole couplings", "method": {"name": "r²SCAN", "program": "dft", "known_error": "In our tests on 74 crystals, 83 quadrupole couplings of various elements lay typically 10% from the measured ones, and within 25% four times in five, though small ones can be far off."}, "notes": ["The gradients are for atoms at rest. Vzz is the tensor's principal value of largest size. A coupling is the size of eQVzz/h, for the isotope's tabulated quadrupole moment Q (Stone, IAEA, INDC(NDS)-0833, 2021). A site's number counts its element's sites in the structure's order."], "caution": "Some of these results are doubtful; see the notes after them.", "values": {"sites": {"Sr1": {"Vzz_1e21_V_per_m2": -5.31, "asymmetry": 0.43, "isotope": "87Sr", "quadrupole_coupling_size_MHz": 39.2, "highest_NQR_line_MHz": 6.43}, "Sr2": {"Vzz_1e21_V_per_m2": 6.74, "asymmetry": 0.55, "isotope": "87Sr", "quadrupole_coupling_size_MHz": 49.7, "highest_NQR_line_MHz": 8.08}, "Sr3": {"Vzz_1e21_V_per_m2": 8.42, "asymmetry": 0.48, "isotope": "87Sr", "quadrupole_coupling_size_MHz": 62.1, "highest_NQR_line_MHz": 10.2}, "Ru": {"Vzz_1e21_V_per_m2": -5.4, "asymmetry": 0.92, "isotope": "101Ru", "quadrupole_coupling_size_MHz": 60.0, "highest_NQR_line_MHz": 16.1}, "N1": {"Vzz_1e21_V_per_m2": -2.32, "asymmetry": 0.7, "Vzz_axis": "at 87° to its shortest bond (to Ru)", "isotope": "14N", "quadrupole_coupling_size_MHz": 1.15, "highest_NQR_line_MHz": 1.06}, "N2": {"Vzz_1e21_V_per_m2": -1.75, "asymmetry": 0.7, "Vzz_axis": "at 84° to its shortest bond (to Ru)", "isotope": "14N", "quadrupole_coupling_size_MHz": 0.866, "highest_NQR_line_MHz": 0.802}, "N3": {"Vzz_1e21_V_per_m2": 3.93, "asymmetry": 0.42, "Vzz_axis": "along b", "isotope": "14N", "quadrupole_coupling_size_MHz": 1.94, "highest_NQR_line_MHz": 1.66}}}, "structure": {"cell": {"a": 10.433, "b": 6.838, "c": 13.194, "beta": 102.59}, "sites": [["Sr", "4e", 0, 0.1167, 0.25], ["Sr", "8f", 0.0626, 0.2381, 0.9985], ["Sr", "8f", 0.1585, 0.4018, 0.7171], ["Ru", "8f", 0.2316, 0.3993, 0.4424], ["N", "8f", 0.0563, 0.4511, 0.3764], ["N", "8f", 0.1475, 0.0453, 0.6424], ["N", "8f", 0.2073, 0.0372, 0.4208]], "relaxed_in": "r²SCAN", "starting_structure": "a calculated one from the Materials Project"}, "ground_state": {"method": "r²SCAN", "program": "dft", "energy_above_hull_meV_per_atom": 58, "magnetic_order": "none"}, "notes_on_the_results": {"notes": ["By Löwdin's projections, N1's p orbital along the axis of Vzz holds 1.46 electrons, and the two across it 1.33 each on average; N2's p orbital along the axis of Vzz holds 1.44 electrons, and the two across it 1.34 each on average; N3's p orbital along the axis of Vzz holds 1.25 electrons, and the two across it 1.38 each on average. These counts move charge from anions to cations, so they compare only between sites with like neighbours, and to about 0.03 electron. In our tests an imbalance of under 0.2 electron followed the gradient poorly.", "At Sr1, Sr2, Sr3 and Ru, a coarser mesh of k-points may change the gradient by up to a quarter, or by 0.04 × 10²¹ V/m² where it is small.", "Where the asymmetry is near 1, Vzz's sign and axis say little.", "The remaining notes are on the crystal's structure and ground state.", "Started from a learned potential's guess instead, DFT relaxes the crystal into another form, with space group C2/c and 17.33 Å³ per atom, which is 25 meV per atom lower.", "Another structure of this formula, one from the Materials Project in space group C2/c too but with its atoms arranged differently, lies 24 meV per atom below the crystal."]}, "run_times": {"this_property": ["r²SCAN single point with electric field gradients, 2 runs (26 atoms): 13 s (120 k-points) and 30 s (240 k-points) on 16 vCPUs.", "r²SCAN single point (26 atoms, 192 k-points): 24 s on 16 vCPUs (AMD EPYC).", "Together these used 18 vCPU-minutes."]}}